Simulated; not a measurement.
{"formula": "Ba7Ga4As9", "space_group": "Pmmn", "property": "band gap", "method": {"name": "HSE06, without phonons or spin–orbit coupling", "program": "dft", "known_error": "In our tests HSE06 closed several narrow gaps, of up to 0.3 eV, and an optical one of 0.75 eV. A zero can also be false where the real crystal has a lower symmetry."}, "values": {"band_gap_eV": 0.0}, "structure": {"origin_choice": 2, "cell": {"a": 10.187, "b": 16.978, "c": 6.784}, "sites": [["Ba", "2a", 0.25, 0.25, 0.0936], ["Ba", "4e", 0.25, 0.535, 0.047], ["Ba", "8g", 0.0262, 0.6254, 0.5544], ["Ga", "4e", 0.25, 0.1255, 0.735], ["Ga", "4f", 0.5731, 0.25, 0.9305], ["As", "2a", 0.25, 0.25, 0.5474], ["As", "2b", 0.25, 0.75, 0.334], ["As", "2b", 0.25, 0.75, 0.8043], ["As", "4e", 0.25, 0.0119, 0.5189], ["As", "8g", 0.0414, 0.1208, 0.9416]], "relaxed_in": "r²SCAN+rVV10", "starting_structure": "a calculated one from the Materials Project"}, "ground_state": {"method": "r²SCAN+rVV10", "program": "dft", "energy_above_hull_meV_per_atom": 0, "band_gap_eV": 0.0, "magnetic_order": "none"}, "run_times": {"this_property": ["HSE06 single point with band energies (40 atoms, 4 k-points, bands at 6 k-points): 11 min on 32 vCPUs (AMD EPYC)."]}}